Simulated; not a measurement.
{"formula": "Ni4Si", "space_group": "I4/m", "property": "orbital make-up of the electronic states", "method": {"name": "r²SCAN, with Löwdin's projections of the states", "program": "our DFT code", "known_error": "In our tests on 61 crystals, our DFT code and VASP agreed within 0.05 eV on a centre and 1 point on a share nine times in ten, but another choice of orbitals often changes a share by 10 to 60% of itself, and typically moves a centre by 0.1 eV, or by 0.3 for an early metal's d and 0.7 for a metal's p."}, "notes": ["Our DFT code projects the states on free atoms' orbitals, made orthogonal by Löwdin's method, and our own script averages over energy, so counts and shares are approximate.", "A shell's centre is the mean energy of the middle 80% of its filled states, over all its element's atoms, and its marks are the means around their 10% and 90% points. Its count includes its share of the bonds, so a formally empty shell has one too.", "Energies are from the Fermi level, and states are counted down to −12 eV, or −17 for Si 3p. A shell may have gaps between its marks, so its centre is a mean and needn't be a level. Weight in a distant band can pull a mark far out, and the centre too.", "Densities of states are of both spins, and are converged to about 5%, except beside narrow peaks and in dips. Those at the Fermi level are averaged over about 0.1 eV, so beside a steep edge they take in its tail.", "The rest of the states lies in shells that aren't named, such as most elements' outer s, or in no orbital, as between the atoms. Most metals' empty p shells aren't projected on, so their neighbours' counts and shares take in part of that weight."], "caution": "The crystal's structure or ground state is in some doubt; see the notes after the results.", "values": {"filled_shells": {"Ni 3d": {"electrons_per_atom": 8.9, "centre_eV": -2.07, "lower_mark_eV": -4.1, "upper_mark_eV": -0.5}, "Si 3p": {"electrons_per_atom": 3.1, "centre_eV": -5.03, "lower_mark_eV": -7.2, "upper_mark_eV": -2.0}}, "states_at_the_fermi_level_per_eV_per_atom": 0.88, "mean_states_per_eV_per_atom_in_ranges_from_the_fermi_level": {"−1.5 to 0 eV": 1.88, "−0.3 to 0 eV": 1.75, "0 to 0.3 eV": 0.65, "0 to 1.5 eV": 0.46}, "shares_at_the_fermi_level_percent": {"Ni 3d": 88, "Si 3p": 6, "the rest": 7}, "states_at_the_fermi_level_per_eV_per_atom_of_its_element": {"Ni 3d": 0.96, "Si 3p": 0.25}}, "structure": {"cell": {"a": 5.425, "c": 3.542}, "sites": [["Ni", "8h", 0.1995, 0.3971, 0], ["Si", "2a", 0, 0, 0]], "relaxed_in": "r²SCAN", "starting_structure": "a calculated one from the Alexandria database"}, "ground_state": {"method": "r²SCAN", "program": "our DFT code", "energy_above_hull_meV_per_atom": 57, "magnetic_order": "none", "kind_of_order_is_decided_in_this_method": false}, "notes_on_the_results": {"notes": ["Within 1.5 eV of the Fermi level the density of states, per eV and atom and averaged over about 0.1 eV, is highest (2.56) at −0.95 eV. It stays above half of that from −2.88 to −0.08 eV, which reaches beyond those 1.5 eV. Within 1.5 eV of the Fermi level it is lowest (0.30) at the upper end of that range.", "The remaining notes are on the crystal's structure and ground state.", "The magnetic order is undecided, since the lowest states are too close to rank with confidence."]}, "run_times": {"this_property": ["Our DFT code, r²SCAN single point with density of states (5 atoms, 12×12×12 k-mesh, 22×22×22 k-mesh for the density of states): 14 s on 16 vCPUs (AMD EPYC)."]}}